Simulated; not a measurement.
{"formula": "LiOsCl6", "space_group": "C2/m", "property": "magnetic ordering temperature, exchange couplings and magnons", "method": {"name": "r²SCAN+rVV10 fit to collinear orders' energies, with a classical Monte Carlo", "program": "The DFT code and UppASD 6.0.2", "known_error": "On insulators in our tests, it came within a quarter of the measured ordering temperature for 8 of 17, and was mostly too high."}, "notes": ["These values belong to the calculated collinear order, which may well not be the real one, and another order would have others.", "The couplings are from the energies of collinear orders, with the relaxed crystal held. 18 runs were made, in cells of up to 32 atoms. The k-meshes have 30 to 60 points. The order's distortion, which is averaged out of the structure, is left out of these runs too. It lowers the calculated order, so the model can understate that order's stability and its ordering temperature.", "The model leaves out anisotropy, which can hold a collinear order against a small gain.", "The Curie–Weiss temperature is much rougher than an ordering temperature, and can have the wrong sign where couplings compete.", "A coupling's neighbours are the number of such pairs that an atom of its first site has, on average.", "With the same couplings, quantum spins S would have mean-field and Curie–Weiss temperatures (S + 1)/S times as large as these classical ones.", "The values leave out spin–orbit coupling.", "The remaining notes are on the crystal's structure and ground state.", "Without a U, the gap in r²SCAN+rVV10 of a compound with moments on an open d shell can be several times too narrow.", "The magnetic orders were compared without spin–orbit coupling, which is strong on Os, and can change which is lowest.", "r²SCAN+rVV10 can choose the wrong magnetic order, or give one to a crystal that really has none."], "caution": "Some of these results are doubtful; see the notes after them.", "structure": {"cell": {"a": 6.132, "b": 10.505, "c": 6.065, "beta": 110.63}, "sites": [["Li", "2a", 0, 0, 0], ["Os", "2d", 0, 0.5, 0.5], ["Cl", "4i", 0.269, 0, 0.725], ["Cl", "8j", 0.2328, 0.3444, 0.7404]], "relaxed_in": "r²SCAN+rVV10", "starting_structure": "a calculated one from the Alexandria database"}, "values": {"neel_temperature_K": null, "mean_field_temperature_K": null, "curie_weiss_temperature_K": -179, "model_keeps_the_order": false, "magnon_bandwidth_meV": null, "mean_spins_with_what_they_induce_μB": {"Os": 3.0}, "chief_couplings": [{"pair": "Os–Os", "distance_Å": 6.06, "neighbours": 2, "spins": "opposed", "J_meV": -7.73}, {"pair": "Os–Os", "distance_Å": 6.08, "neighbours": 4, "spins": "half opposed", "J_meV": -3.39}, {"pair": "Os–Os", "distance_Å": 6.13, "neighbours": 2, "spins": "opposed", "J_meV": -6.35}, {"pair": "Os–Os", "distance_Å": 6.94, "neighbours": 2, "spins": "parallel", "J_meV": -2.04}, {"pair": "Os–Os", "distance_Å": 7.79, "neighbours": 4, "spins": "half opposed", "J_meV": -0.12}]}, "ground_state": {"method": "r²SCAN+rVV10", "program": "dft", "energy_above_hull_meV_per_atom": 11, "magnetic_order": "antiferromagnetic"}, "notes_on_the_results": {"notes": ["They are fitted to E = −Σ J e·e over pairs of unit vectors, so a positive J favours parallel spins. There are 6 couplings, out to 9.3 Å, which take in those of longer bonds. Of the couplings, 1 is too small to tell from none, and taken as none. The fit misses the energies by 0.19 meV per spin, where those energies span 35 meV per spin.", "All of one atom's couplings add up to: Os +24.1 meV. In such a sum each counts as positive where it favours this order. In the model, parallel spins lie 35 meV per spin above this order, with the structure held.", "Cooled in UppASD, the model ends in a spiral or canted state, 1.4 meV per spin below this order. That gain is 10.1% of the cooled state's energy. In that state the Os–Os pairs at 6.08 Å that are parallel in this order have a mean cosine of −0.50, and the Os–Os pairs at 6.13 Å that are opposed in this order have a mean cosine of −0.64.", "In a classical Monte Carlo (UppASD) the cooled state orders at 54 K, against 102 K in mean field. Since that state isn't the collinear order that was calculated, neither of its temperatures is given as a value.", "The remaining notes are on the crystal's structure and ground state.", "In its magnetic order, a distortion strains the crystal by up to 0.2%, which is averaged out in the structure that is given."]}, "run_times": {"this_property": ["r²SCAN+rVV10 single point, 18 runs (spin-polarised): from 8 s (16 atoms, 60 k-points) to 41 s (16 atoms, 48 k-points) on 16 vCPUs (Intel Xeon), summing to 5.9 min.", "UppASD, classical Heisenberg Monte Carlo temperature scan with the model's ground state (2 spins and 14 couplings per cell, supercells of some thousands of spins): 24 s on 16 vCPUs (Intel Xeon).", "Together these used 1.7 vCPU-hours."]}}